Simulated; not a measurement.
{"formula": "CaPt2AlSn", "space_group": "P4/nmm", "property": "relaxed structure and formation energy", "method": {"name": "r²SCAN", "program": "our DFT code", "known_error": "On alloys and other crystals with few anions or none in our tests, it missed measured formation enthalpies by 0.05 eV per atom and volumes by 1.5% on average. Its competing phases and elements may have used any of our builds. Put on one zero, their energies agreed within 0.13 meV per atom in nine of ten, but about one magnetic run in fifty ended in another state."}, "notes": ["The values with spin–orbit coupling rest on a further run, with no atom moved. All the others leave it out. In our tests on six compounds, our DFT code and VASP differed by 0.01 eV per atom on average in the coupling's effect on the formation energy.", "The hull is built from a list of measured and predicted phases of these elements, in the same method. Most of those were relaxed by a learned potential and then loosely by DFT, which in a few left the potential's cell as it was.", "In our tests the cohesive energies of 22 transition metals missed by 0.4 eV per atom on average, and a compound carries its elements' errors in proportion.", "The states at the Fermi level are averaged over about 0.1 eV.", "A label such as Pt1 counts that element's sites, in the structure's order.", "The formation energy is relative to fcc Ca, fcc Pt, fcc Al and grey Sn.", "Our list of phases has no other structure of this formula, so none was compared.", "r²SCAN puts grey tin, the reference for Sn, about 0.1 eV per atom too far below white tin, the metal (against the real difference in Mehl et al., arXiv:2010.07168). So a metal's formation energy can be about 0.1 eV too high for each Sn atom, as our fit to measured intermetallics also finds, with a wide scatter. That changes its energy above the hull only where elemental Sn is a competing phase."], "structure": {"origin_choice": 2, "cell": {"a": 4.233, "c": 11.31}, "sites": [["Ca", "2c", 0.25, 0.25, 0.2642], ["Pt", "2a", 0.75, 0.25, 0], ["Pt", "2c", 0.25, 0.25, 0.6225], ["Al", "2b", 0.75, 0.25, 0.5], ["Sn", "2c", 0.25, 0.25, 0.8575]], "relaxed_in": "r²SCAN", "before_relaxation": {"source": "a guess, made by putting other elements into a known structure and scaling its cell", "space_group": "P4/nmm", "origin_choice": 2, "cell": {"a": 4.37, "c": 10.917}, "sites": [["Ca", "2c", 0.25, 0.25, 0.2446], ["Pt", "2a", 0.75, 0.25, 0], ["Pt", "2c", 0.25, 0.25, 0.6419], ["Al", "2b", 0.75, 0.25, 0.5], ["Sn", "2c", 0.25, 0.25, 0.8729]]}}, "values": {"formation_energy_eV_per_atom": -0.926, "energy_above_hull_meV_per_atom": 118, "cohesive_energy_eV_per_atom": 4.99, "band_gap_eV": 0.0, "states_at_fermi_level_per_eV_per_atom": 0.53, "unenhanced_sommerfeld_coefficient_mJ_per_K2_per_mol_of_atoms": 1.26, "density_g_per_cm3": 9.44, "volume_Å3_per_atom": 20.27, "magnetic_order": "none", "formation_energy_with_spin_orbit_eV_per_atom": -0.905, "band_gap_with_spin_orbit_eV": 0.0, "states_at_fermi_level_with_spin_orbit_per_eV_per_atom": 0.54, "dimensions_of_bonding": 3, "is_polar": false, "nearest_neighbours_Å": {"Pt–Al": 2.53, "Pt–Sn": 2.66, "Ca–Pt": 3.26}, "neighbours": {"Ca": "8 Pt (4 at 3.26 and 4 at 3.66 Å), 4 Sn at 3.29 Å and 4 Al at 3.41 Å", "Pt1": "4 Sn at 2.66 Å, 4 Pt at 2.99 Å and 4 Ca at 3.66 Å", "Pt2": "4 Al at 2.53 Å, 1 Sn at 2.66 Å and 4 Ca at 3.26 Å", "Al": "4 Pt at 2.53 Å, 4 Al at 2.99 Å and 4 Ca at 3.41 Å [distorted cuboctahedron]", "Sn": "5 Pt at 2.66 Å and 4 Ca at 3.29 Å"}, "lowest_mixture_of_other_formulas": [{"formula": "CaPtSn", "space_group": "Pnma", "share_of_atoms": 0.6, "formation_energy_eV_per_atom": -1.0, "structure_is_from": "the Materials Project"}, {"formula": "PtAl", "space_group": "P2_13", "share_of_atoms": 0.4, "formation_energy_eV_per_atom": -1.11, "structure_is_from": "the Materials Project"}], "energy_above_that_mixture_meV_per_atom": 118}, "notes_on_the_results": {"notes": ["DFT reaches this structure both by itself and after a learned potential has taken the relaxation's first steps. No distortion of lower symmetry was looked for, except any that an order of spins or orbitals brings, so the crystal may be unstable against one.", "No lower state came from starting with parallel or opposed spins."]}, "run_times": {"relaxation_and_ground_state": ["The learned potential PET-MAD, first guess at the structure, which DFT may not use (10 atoms): 12 s on 4 vCPUs (AMD EPYC).", "Our DFT code, r²SCAN single point, 9 runs: from 13 s (10 atoms, 144 k-points, light settings) to 40 s (20 atoms, 72 k-points, spin-polarised, light settings) on 4 vCPUs (AMD EPYC), summing to 3.3 min.", "Our DFT code, r²SCAN single point, 2 runs (20 atoms, 72 k-points, spin-polarised, light settings): 17 to 20 s each on 16 vCPUs (AMD EPYC).", "Our DFT code, r²SCAN relaxation, 2 runs (10 atoms): 11 s (196 k-points, 8 steps) and 18 s (432 k-points, 6 steps) on 16 vCPUs (AMD EPYC).", "Our DFT code, r²SCAN relaxation (10 atoms, 72 k-points, 5 steps): 22 s on 4 vCPUs (AMD EPYC).", "Our DFT code, r²SCAN single point with band energies (10 atoms, 256 k-points, bands at 121 k-points): 12 s on 16 vCPUs (AMD EPYC).", "Our DFT code, r²SCAN single point with density of states (10 atoms, 147 k-points, 1,176-point k-mesh for the density of states): 8 s on 16 vCPUs (AMD EPYC).", "Our DFT code, r²SCAN+SOC single point with density of states (10 atoms, 147 k-points, 1,176-point k-mesh for the density of states): 18 s on 16 vCPUs (AMD EPYC).", "Together these used 43 vCPU-minutes."]}}